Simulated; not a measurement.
{"formula": "In2(CN2)3", "space_group": "R-3c", "property": "refractive index and optical absorption", "method": {"name": "r²SCAN by independent particles, moved to HSE06's gap, without excitons, local fields, phonons or spin–orbit coupling", "program": "dft", "known_error": "In our tests on 54 crystals with direct gaps over 1.2 eV, it missed the refractive index measured below the gap by 3% on average, while Abbe numbers were about a quarter too high, and absorption near the edge was often only half the measured."}, "notes": ["Local fields, which are strong in a molecule or a molecular ion, would lower the index most along its bonds, and can halve the birefringence.", "The onsets share the error of HSE06's gap. In our tests on 150 semiconductors to which it gave 1 to 4 eV, HSE06 missed the measured gap by 0.3 eV on average, and was up to about 1 eV too narrow in ionic ones.", "The remaining notes are on the crystal's structure and ground state.", "The gap in r²SCAN is typically 20 to 30% too narrow, by our tests."], "values": {"refractive_index_at_long_wavelengths": 1.97, "electronic_permittivity": 3.88, "refractive_index_at_589_nm": 2.03, "refractive_index_at_589_nm_by_polarisation": {"across c": 1.76, "along c": 2.48}, "birefringence_at_long_wavelengths": 0.652, "birefringence_at_589_nm": 0.721, "abbe_number": 22, "onset_of_direct_absorption_at_1_per_μm_eV": 3.98, "onset_above_band_gap_eV": 0.62, "onset_of_direct_absorption_at_10_per_μm_eV": 4.72, "direct_absorption_at_589_nm_per_μm": 0, "efficiency_of_an_ideal_solar_cell_0.5_μm_thick_by_direct_absorption_percent": 0.7}, "structure": {"cell": {"a": 6.094, "c": 28.914}, "sites": [["In", "12c", 0, 0, 0.1638], ["C", "18e", 0.303, 0, 0.25], ["N", "36f", 0.0047, 0.3987, 0.9574]], "relaxed_in": "r²SCAN", "starting_structure": "a calculated one from the Alexandria database"}, "ground_state": {"method": "r²SCAN", "program": "dft", "energy_above_hull_meV_per_atom": 0, "magnetic_order": "none"}, "notes_on_the_results": {"notes": ["Every transition is moved up by 0.73 eV, which makes the least direct gap 3.37 eV, as in HSE06. That is also its band gap, to within 0.02 eV.", "The transition across r²SCAN's least direct gap, at Γ, is weak: its Kane energy 2|p|²/m is 0.18 eV, as a mean over polarisations (0.27 across c and 0.00 along c). That is summed over the 2 transitions within about 0.03 eV of the lowest. The first transition at that point whose mean Kane energy is 1 eV or more lies 2.07 eV higher.", "Direct absorption that is under 1 per μm, but can still matter in a thick piece, begins at the least direct gap of 3.37 eV.", "Some polarisation reaches 1 per μm at 3.60 eV, and at 4.14 eV all of them do, a spread of 0.54 eV. By axis, it is first reached at 3.60 eV across c and 4.14 eV along c.", "Up to 10 eV, the mean ε₂, smoothed, has peaks of 2.6 at 5.0 eV, 6.5 at 5.7 eV, 4.9 at 7.9 eV and 4.3 at 8.8 eV."]}, "run_times": {"this_property": ["HSE06 single point with band energies (22 atoms, 32 k-points, bands at 1 k-point): 23 s on 16 vCPUs (AMD EPYC).", "r²SCAN single point with independent-particle optics, 2 runs (22 atoms, 64 k-points): 14 s (1 k-point for the optics, 35 empty bands) and 9.3 min (67 empty bands) on 4 vCPUs (AMD EPYC).", "Together these used 44 vCPU-minutes."]}}